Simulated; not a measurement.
{"formula": "HgGa4P4Se", "space_group": "R3m", "property": "point defect", "of": {"defect": "Si on Ga's site", "site": ["Ga", "3a", 0, 0, 0.795]}, "method": {"name": "HSE06 supercell at one k-point, with the atoms held where r²SCAN left them after a search in PBEsol, and corrected for its size", "program": "VASP 6.6.1, with our DFT code for the band gap and the permittivities, and pydefect 0.10.1 for the correction"}, "notes": ["Only the nearest neighbours are listed, so longer bonds may be left out.", "A shallow level's depth isn't the hybrid's own, since the model takes its mass and permittivity from the study in r²SCAN.", "The remaining notes are on the crystal's structure and ground state.", "With spin–orbit coupling a gap in r²SCAN is usually too narrow, so it needn't be nearer the real one than the gap without."], "caution": "Some of these results are doubtful; see the notes after them.", "values": {"host_band_gap_eV": 1.63, "stable_charges": [1, 0], "transition_levels": [{"charges": "+1/0", "above_valence_band_eV": 1.63, "below_conduction_band_eV": 0.0, "kind": "shallow donor"}]}, "structure": {"cell": {"a": 3.904, "c": 49.27}, "sites": [["Hg", "3a", 0, 0, 0], ["Ga", "3a", 0, 0, 0.1919], ["Ga", "3a", 0, 0, 0.398], ["Ga", "3a", 0, 0, 0.5885], ["Ga", "3a", 0, 0, 0.795], ["P", "3a", 0, 0, 0.0494], ["P", "3a", 0, 0, 0.2399], ["P", "3a", 0, 0, 0.4461], ["P", "3a", 0, 0, 0.843], ["Se", "3a", 0, 0, 0.6374]], "relaxed_in": "r²SCAN", "starting_structure": "a calculated one, made by putting other elements into a structure from the Materials Project or the Crystallography Open Database and relaxing it with the learned potential PET-OMat"}, "ground_state": {"method": "r²SCAN", "program": "our DFT code", "energy_above_hull_meV_per_atom": 29, "magnetic_order": "none"}, "notes_on_the_results": {"notes": ["Charges from +1 to −1 were calculated, in a supercell of 70 atoms whose images lie 10.3 Å apart. There, at one mean-value k-point, away from Γ, VASP relaxed 14 defect structures with PBEsol, and then, with r²SCAN, the best at each charge that the defect held. A relaxation stops, often at its first step in the second functional, once it is predicted to gain under 4 meV more in the first or 8 meV in the second, and that gain is counted. One that runs out of steps may have up to 50 meV left. The size correction (after Kumagai and Oba) uses a static permittivity of 12.9 to 14.5 by axis. Of three sites it is on the one that is lowest at a charge of +1, by 0.05 and 0.07 eV in PBEsol. Its other charges were started only there, and on another site its levels may differ. Of the four sites that Ga has, only three were calculated.", "VASP then ran HSE06 on three of the defect's structures and on the perfect cell, with the atoms held. Those are the states that were stable in r²SCAN or might become so, and the hybrid hasn't tested any other charge. The valence-band top is the perfect cell's highest level, moved by r²SCAN's step from its k-point to the true top, and the gap of 1.6 eV is HSE06's by our DFT code. These values leave out spin–orbit coupling, which narrows the ground state's gap by 0.11 eV.", "As the Fermi level rises through the gap, the defect's charge goes from +1 to 0. (+1/0) is shallow: no deeper state of its electron was found, and a hydrogen-like model with a calculated band mass of 0.13 free-electron masses binds it by under 0.01 eV. No negative state was found to be stable in the gap (though the crossing (+1/−1) lies only 0.31 eV inside the conduction band).", "Counting from the valence-band top, the study from r²SCAN's energies, in the same gap, has (+1/0) shallow, under 0.01 eV from the conduction-band bottom by a hydrogen-like model.", "At a charge of +1, it has 4 P at 2.28 to 2.31 Å, where Ga had 4 P at 2.38 Å.", "In HSE06 some of the charge is in a band at a charge of 0, so that state is left out.", "These further numbers aren't settled. A state at a charge of 0 isn't counted, since some of the charge is in a band. If it is counted, then by HSE06's own states, at +1, 0 and −1, (+1/0) lies 0.06 eV inside the conduction band. The energy of so spread an electron depends on the cell. At its one k-point, the perfect crystal's lowest empty level lies 0.33 eV above the conduction-band bottom, and the electron gains up to 0.09 eV by exchange with itself.", "The remaining notes are on the crystal's structure and ground state.", "Without spin–orbit coupling, a narrow gap in r²SCAN of a compound of Sb, Te, Hg or Tl can be too wide as well as too narrow."], "on_the_method": {"known_error": "Twenty donors' levels were 0.13 eV from measured ones on average, but the eight deeper than 0.1 eV were 0.3 off and the worst 1.2."}}, "run_times": {"this_property": ["Our DFT code, r²SCAN single point (10 atoms, 49 k-points): 11 s on 4 vCPUs (AMD EPYC).", "Our DFT code, HSE06 single point with band energies (10 atoms, 100 k-points, bands at 2 k-points): 40 min on 16 vCPUs (AMD EPYC).", "Our DFT code, r²SCAN single point with band energies (10 atoms, 121 k-points, bands at 4 k-points): 13 s on 4 vCPUs (AMD EPYC).", "Our DFT code, r²SCAN DFPT Γ-point phonons, permittivity and Born charges with their ground state (10 atoms, 128 k-points, 1,024-point k-mesh for the density and further k-points of its own for the field's response): 2.3 min on 16 vCPUs (AMD EPYC).", "pydefect, finite-size charge corrections, 15 runs: 2 to 3 s each on 4 vCPUs, summing to 35 s.", "Its runs, timed or not, include those on the perfect crystal, and the semilocal search for the defect's structures."]}}